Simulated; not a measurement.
{"formula": "MgZn4O5", "space_group": "P3m1", "property": "relaxed structure and formation energy", "method": {"name": "r²SCAN", "program": "dft", "known_error": "On oxides and halides in our tests, it missed measured formation enthalpies by 0.07 eV per atom and volumes by 1% on average. Its competing phases and elements may have used any of our builds. Put on one zero, their energies agreed within 0.13 meV per atom in nine of ten, but about one magnetic run in fifty ended in another state."}, "notes": ["A learned potential took the relaxation's first steps, and DFT finished it. No distortion of lower symmetry was looked for, except any that an order of spins or orbitals brings, so the crystal may be unstable against one.", "The hull is built from a list of measured and predicted phases of these elements, in the same method. Most of those were relaxed by a learned potential and then loosely by DFT, which in a few left the potential's cell as it was.", "A label such as Mg1 counts that element's sites, in the structure's order.", "The formation energy is relative to hcp Mg, hcp Zn and O₂ molecules.", "Our list of phases has no other structure of this formula, so none was compared.", "The relaxed crystal is itself among the listed phases, one from the Materials Project.", "The gap of an oxide of Zn, Cd, In or tetravalent Sn in r²SCAN is often half the real one."], "values": {"formation_energy_eV_per_atom": -1.882, "energy_above_hull_meV_per_atom": 22, "cohesive_energy_eV_per_atom": 4.06, "band_gap_eV": 1.46, "gap_is_direct": true, "least_direct_gap_eV": 1.46, "density_g_per_cm3": 5.14, "volume_Å3_per_atom": 11.81, "magnetic_order": "none", "dimensions_of_bonding": 3, "is_polar": true, "nearest_neighbours_Å": {"Mg–O": 1.96, "Zn–O": 1.97}, "neighbours": {"Mg1 and Mg2": "4 O at 1.96 to 1.98 Å [MgO₄ tetrahedron]", "Zn1, Zn2, Zn3, Zn4, Zn5, Zn6, Zn7 and Zn8": "4 O at 1.97 to 1.98 Å [ZnO₄ tetrahedron]", "O1 and O5": "3 Zn at 1.98 Å and 1 Mg at 1.98 Å", "O2, O3, O4, O8, O9 and O10": "4 Zn at 1.97 to 1.98 Å", "O6 and O7": "3 Mg at 1.96 Å and 1 Zn at 1.97 to 1.98 Å"}, "shortest_distances_of_other_pairs_Å": {"Mg–Zn": 3.16, "Zn–Zn": 3.2, "Mg–Mg": 3.25}, "lowest_mixture_of_other_formulas": [{"formula": "ZnO", "space_group": "P6_3mc", "share_of_atoms": 0.8, "formation_energy_eV_per_atom": -1.636, "structure_is_from": "the Materials Project"}, {"formula": "MgO", "space_group": "Fm-3m", "share_of_atoms": 0.2, "formation_energy_eV_per_atom": -2.973, "structure_is_from": "the Materials Project"}], "energy_above_that_mixture_meV_per_atom": 22}, "measured": ["Measured on Zn0.8Mg0.2O (alloy, wurtzite, P63mc): optical gap 3.75 eV (film, 300 K, nominal composition, Mg fraction 0.1725 by EDX, Tauc plot of absorption).", "Measured on Zn0.8Mg0.2O (alloy, Fm-3m): smallest direct gap 4.73 eV (film, abstract says band gap)."], "structure": {"cell": {"a": 3.245, "c": 25.895}, "sites": [["Mg", "1a", 0, 0, 0], ["Mg", "1a", 0, 0, 0.1993], ["Zn", "1a", 0, 0, 0.3981], ["Zn", "1a", 0, 0, 0.5985], ["Zn", "1a", 0, 0, 0.799], ["Zn", "1b", "1/3", "2/3", 0.0984], ["Zn", "1b", "1/3", "2/3", 0.2978], ["Zn", "1b", "1/3", "2/3", 0.4983], ["Zn", "1b", "1/3", "2/3", 0.6988], ["Zn", "1b", "1/3", "2/3", 0.8992], ["O", "1a", 0, 0, 0.1229], ["O", "1a", 0, 0, 0.3215], ["O", "1a", 0, 0, 0.522], ["O", "1a", 0, 0, 0.7224], ["O", "1a", 0, 0, 0.9235], ["O", "1b", "1/3", "2/3", 0.0221], ["O", "1b", "1/3", "2/3", 0.2214], ["O", "1b", "1/3", "2/3", 0.4218], ["O", "1b", "1/3", "2/3", 0.6222], ["O", "1b", "1/3", "2/3", 0.8227]], "relaxed_in": "r²SCAN", "before_relaxation": {"source": "a calculated one from the Materials Project", "space_group": "P3m1", "cell": {"a": 3.25, "c": 25.921}, "sites": [["Mg", "1a", 0, 0, 0], ["Mg", "1a", 0, 0, 0.1988], ["Zn", "1a", 0, 0, 0.3977], ["Zn", "1a", 0, 0, 0.5984], ["Zn", "1a", 0, 0, 0.7991], ["Zn", "1b", "1/3", "2/3", 0.0982], ["Zn", "1b", "1/3", "2/3", 0.2973], ["Zn", "1b", "1/3", "2/3", 0.498], ["Zn", "1b", "1/3", "2/3", 0.6987], ["Zn", "1b", "1/3", "2/3", 0.8993], ["O", "1a", 0, 0, 0.1225], ["O", "1a", 0, 0, 0.3211], ["O", "1a", 0, 0, 0.5218], ["O", "1a", 0, 0, 0.7225], ["O", "1a", 0, 0, 0.9237], ["O", "1b", "1/3", "2/3", 0.0219], ["O", "1b", "1/3", "2/3", 0.2208], ["O", "1b", "1/3", "2/3", 0.4214], ["O", "1b", "1/3", "2/3", 0.6221], ["O", "1b", "1/3", "2/3", 0.8228]]}}, "notes_on_the_results": {"notes": ["Through its 4 O, each Mg shares corners with 6 Mg (Mg–O–Mg 112°) and 6 Zn. Through its 4 O, each Zn shares corners with 0 to 6 Mg and 6 to 12 Zn (Zn–O–Zn 108 to 111°).", "No moments survive from a start with parallel spins.", "The band gap is direct, at Γ."]}, "run_times": {"relaxation_and_ground_state": ["r²SCAN single point, 2 runs (20 atoms): 11 s (49 k-points, spin-polarised) and 26 s (225 k-points) on 4 vCPUs (Intel Xeon 6975P-C).", "r²SCAN relaxation (20 atoms, 49 k-points, 4 steps): 17 s on 4 vCPUs (Intel Xeon 6975P-C).", "r²SCAN single point with band energies, 2 runs (20 atoms, 49 k-points): 9 s (bands at 4 k-points) and 24 s (bands at 52 k-points) on 4 vCPUs (Intel Xeon).", "Together these used 5.8 vCPU-minutes."]}}